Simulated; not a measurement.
{"formula": "C6H8FNO2", "space_group": "P4_1", "property": "relaxed structure and formation energy", "method": {"name": "r²SCAN+rVV10", "program": "dft", "known_error": "On molecular and organic crystals with hydrogen in our tests, none with a Hubbard U, it put 14 formation energies 0.1 eV per atom below their measured enthalpies, and made volumes 5% too small, on average. Its competing phases and elements may have used any of our builds. Put on one zero, their energies agreed within 0.13 meV per atom in nine of ten, but about one magnetic run in fifty ended in another state."}, "notes": ["A learned potential took the relaxation's first steps, and DFT finished it. No distortion of lower symmetry was looked for, except any that an order of spins or orbitals brings, so the crystal may be unstable against one.", "The hull is built from a list of measured and predicted phases of these elements, in the same method. Most of those were relaxed by a learned potential and then loosely by DFT, which in a few left the potential's cell as it was.", "The formation energy leaves out zero-point energy, which matters with so much hydrogen, and in our tests those of compounds rich in N–H bonds lay 0.06 to 0.19 eV per atom below their measured enthalpies.", "The cohesive energy is relative to free atoms, and not to free molecules.", "An organic compound can lie far above the hull and still keep, since its bonds change only over high barriers.", "The groups are judged by their atoms' distances, and leave out bonds to metals.", "A label such as C1 counts that element's sites, in the structure's order.", "The formation energy is relative to graphite, H₂ molecules, O₂ molecules, N₂ molecules and F₂ molecules.", "In a crystal of molecules, the gap in r²SCAN+rVV10 was typically 35 to 45% narrower than by G₀W₀ in our tests."], "values": {"formation_energy_eV_per_atom": -0.311, "energy_above_hull_meV_per_atom": 366, "cohesive_energy_eV_per_atom": 4.55, "band_gap_eV": 5.92, "gap_is_direct": true, "least_direct_gap_eV": 5.92, "density_g_per_cm3": 1.67, "volume_Å3_per_atom": 8.02, "magnetic_order": "none", "covalent_groups_of_non_metals_per_formula_unit": {"C6H8FNO2": 1}, "dimensions_of_bonding": 0, "is_polar": true, "nearest_neighbours_Å": {"H–N": 1.02, "C–H": 1.08, "C–F": 1.42, "C–O": 1.42}, "neighbours": {"C1": "1 H at 1.09 Å, 2 O at 1.42 Å and 1 C at 1.53 Å", "C2": "1 H at 1.08 Å, 1 O at 1.43 Å and 2 C at 1.53 Å", "C3": "1 H at 1.09 Å, 1 F at 1.42 Å and 2 C at 1.50 and 1.53 Å", "C4 and C5": "1 H at 1.08 to 1.09 Å, 1 N at 1.46 to 1.47 Å and 2 C at 1.49 to 1.53 Å", "C6": "2 H at 1.09 Å (110° apart), 1 O at 1.44 Å and 1 C at 1.53 Å (O–C–C 104°)", "H1, H3, H4, H5, H6, H7 and H8": "1 C at 1.08 to 1.09 Å", "H2": "1 N at 1.02 Å, facing 1 O at 2.18 Å (N–H···O 143°)", "O1 and O2": "2 C at 1.42 to 1.44 Å (101 to 106° apart)", "N": "1 H at 1.02 Å and 2 C at 1.46 and 1.47 Å (C–N–C 61°)", "F": "1 C at 1.42 Å"}, "lowest_mixture_of_other_formulas": [{"formula": "H2O", "space_group": "R-3", "share_of_atoms": 0.333, "formation_energy_eV_per_atom": -1.067, "structure_is_from": "the Materials Project"}, {"formula": "NH4F", "space_group": "P-43m", "share_of_atoms": 0.333, "formation_energy_eV_per_atom": -0.962, "structure_is_from": "our own calculations"}, {"formula": "C", "share_of_atoms": 0.333}], "energy_above_that_mixture_meV_per_atom": 366}, "measured": ["Measured at 150 K: a = 6.596 Å and c = 13.975 Å (Karban et al., The Journal of Organic Chemistry, 2010; COD 4025408). The relaxed volume is 5.0% smaller. In the measured cell, the relaxed fractional coordinates put every atom but H within 0.05 Å of its measured place, and every H within 0.21 Å. A measured place of H is often rough, above all where it was found with X-rays, which hardly see H and put it too near the atom that it is bonded to.", "Measured: volume 8.45 Å³/atom (150 K, diffraction)."], "structure": {"cell": {"a": 6.477, "c": 13.761}, "sites": [["C", "4a", 0.0344, 0.331, 0], ["C", "4a", 0.0763, 0.6605, 0.9663], ["C", "4a", 0.0903, 0.2556, 0.5345], ["C", "4a", 0.1157, 0.6315, 0.5836], ["C", "4a", 0.1783, 0.4143, 0.6016], ["C", "4a", 0.2743, 0.5858, 0.0159], ["H", "4a", 0.0198, 0.176, 0.9708], ["H", "4a", 0.1128, 0.5639, 0.7278], ["H", "4a", 0.1089, 0.7701, 0.9087], ["H", "4a", 0.2145, 0.1865, 0.4915], ["H", "4a", 0.2299, 0.7511, 0.596], ["H", "4a", 0.2996, 0.6586, 0.0864], ["H", "4a", 0.3331, 0.3847, 0.6283], ["H", "4a", 0.4075, 0.6108, 0.9688], ["O", "4a", 0.0035, 0.5254, 0.4238], ["O", "4a", 0.2425, 0.3667, 0.027], ["N", "4a", 0.0332, 0.5194, 0.6674], ["F", "4a", 0.0005, 0.092, 0.5882]], "relaxed_in": "r²SCAN+rVV10", "before_relaxation": {"source": "a measured one from the Crystallography Open Database", "space_group": "P4_1", "cell": {"a": 6.596, "c": 13.975}, "sites": [["C", "4a", 0.0319, 0.3337, 0], ["C", "4a", 0.0732, 0.6568, 0.9658], ["C", "4a", 0.0898, 0.2591, 0.5328], ["C", "4a", 0.1138, 0.628, 0.5828], ["C", "4a", 0.1753, 0.4141, 0.5999], ["C", "4a", 0.2676, 0.5834, 0.0137], ["H", "4a", 0.015, 0.202, 0.9754], ["H", "4a", 0.097, 0.56, 0.7152], ["H", "4a", 0.107, 0.753, 0.9148], ["H", "4a", 0.202, 0.206, 0.491], ["H", "4a", 0.214, 0.735, 0.5948], ["H", "4a", 0.288, 0.651, 0.0775], ["H", "4a", 0.31, 0.388, 0.6242], ["H", "4a", 0.377, 0.612, 0.9662], ["O", "4a", 0.0076, 0.5261, 0.4246], ["O", "4a", 0.2369, 0.3678, 0.0252], ["N", "4a", 0.0298, 0.5158, 0.6648], ["F", "4a", 0.0022, 0.0976, 0.5851]]}}, "notes_on_the_results": {"notes": ["Its volume ends 5% smaller than in the measured structure from which it began. The calculation leaves out thermal and zero-point expansion.", "The strongest bonds, judged by their lengths, form separate C₆H₈O₂NF groups, and the shortest contact between those is H–O at 2.18 Å. Between atoms other than H it is C–F at 3.01 Å.", "Another structure of this formula, a measured one (COD 4025406) in space group P2_12_12_1, lies 7 meV per atom below the crystal. That structure has a formation energy of −0.318 eV per atom and 7.8 Å³ per atom, and is listed with 72 atoms in its primitive cell. It is made of separate C₆H₈O₂NF molecules with the same bonds as the crystal's. On its own mesh of k-points, that structure's gap is 6.0 eV in r²SCAN+rVV10.", "The NH₄F in the mixture lies 11 meV per atom below a measured form, which is in space group P6_3mc (COD 2107259).", "The relaxed crystal is itself among the listed phases, and the Materials Project or the COD lists a sample in its space group.", "No moments survive from a start with parallel spins.", "The band gap is direct, at a point near k = (0.03, 0.23, 0.08). The valence bands are as high at Γ, to within 0.01 eV. Here k is in the reciprocal axes of the conventional cell."]}, "run_times": {"relaxation_and_ground_state": ["The learned potential PET-MAD, first guess at the structure, which DFT may not use (72 atoms): 31 s on 4 vCPUs (AMD EPYC).", "r²SCAN+rVV10 single point (72 atoms, 16 k-points, spin-polarised): 17 s on 16 vCPUs (Intel Xeon).", "r²SCAN+rVV10 relaxation, 2 runs (72 atoms): 33 s (64 k-points, 2 steps) and 49 s (16 k-points, 14 steps) on 16 vCPUs (Intel Xeon).", "r²SCAN+rVV10 single point with band energies, 3 runs (72 atoms, 16 k-points): from 15 s (bands at 6 k-points) to 43 s (bands at 35 k-points) on 16 vCPUs (Intel Xeon), summing to 75 s.", "Together these used 48 vCPU-minutes."]}}